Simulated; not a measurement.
{"formula": "Y3Ni6Al2", "space_group": "Im-3m", "property": "plasma frequency and Fermi velocity", "method": {"name": "r²SCAN", "program": "The DFT code and BoltzTraP2 26.3.1", "known_error": "In our tests on 28 metals, its plasma frequencies missed the measured ones by 13% in the median and were mostly too high, most of all in the magnets Fe and FeSn, at 1.7 and 2.6 times the measured."}, "notes": ["BoltzTraP2 interpolated the bands from 413 irreducible k-points. The sums over the Fermi surface are at 300 K, without spin–orbit coupling. The plasma frequency is Drude's, unscreened. All electrons are taken to have one mean free path λ, which isn't calculated. Correlations that make electrons heavier are left out."], "structure": {"cell": {"a": 8.882}, "sites": [["Y", "12e", 0.2942, 0, 0], ["Ni", "24h", 0, 0.3332, 0.3332], ["Al", "8c", 0.25, 0.25, 0.25]], "relaxed_in": "r²SCAN", "starting_structure": "a measured one from the Crystallography Open Database"}, "values": {"plasma_frequency_eV": 2.21, "rms_fermi_velocity_1e5_m_per_s": 2.36, "resistivity_times_mean_free_path_1e-16_ohm_m2": 27.6}, "ground_state": {"method": "r²SCAN", "program": "dft", "energy_above_hull_meV_per_atom": 0, "magnetic_order": "none"}, "run_times": {"this_property": ["r²SCAN single point with band energies (22 atoms, 5×5×5 k-mesh, bands at 16 k-points): 17 s on 4 vCPUs (AMD EPYC).", "r²SCAN single point with band energies, 8 runs (22 atoms, 5×5×5 k-mesh): from 10 s (bands at 35 k-points) to 42 s (bands at 413 k-points) on 16 vCPUs (AMD EPYC), summing to 4.0 min.", "BoltzTraP2, band interpolation and Boltzmann transport, 5 runs (22 atoms, 11 bands): from 4 s (16 irreducible k-points) to 9 s (413 irreducible k-points) on 4 vCPUs (Intel Xeon), summing to 28 s.", "Together these used 66 vCPU-minutes."]}}